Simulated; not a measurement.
{"formula": "HfO2", "space_group": "P2_1/c", "property": "point defect", "of": {"defect": "Er on Hf's site"}, "method": {"name": "r²SCAN supercell at one k-point, searched from several starting structures in PBEsol, relaxed in VASP, given its energies by single points in our DFT code, corrected for its size, and set against HSE06's band edges, with VASP's changes of energy in a larger supercell of 144 atoms, with the 4f electrons of Er held in the core, as many as Er³⁺ has", "program": "VASP 6.6.1 for the supercells' structures, with our DFT code for their energies, our DFT code for the band edges and the permittivity, and pydefect 0.10.1 for the correction", "known_error": "This sort of defect wasn't checked systematically, but donors' levels deeper than 0.1 eV were 0.4 eV from measured ones on average, and anion vacancies' 0.6 eV; any level at which the 4f shell of Er gains or loses an electron is missing, and so is any charge that needs one, and localised holes were up to 0.8 eV too deep; formation energies were 0.5 eV off for Schottky and Frenkel pairs, nearly all in halides, and a like calculation of neutral oxygen vacancies was 0.8 eV off; those tests had no larger supercell. All those tests but the oxygen vacancies' had VASP's energies for the supercells, and not our DFT code's. The cells weren't relaxed again in our DFT code, which would usually change the energies only slightly. A capture's relaxation and emission peak are more sensitive to that."}, "notes": ["Charges from +1 to −1 were calculated, in a supercell of 72 atoms whose images lie 9.5 Å apart. There, at one mean-value k-point, away from Γ, VASP relaxed 28 defect structures with PBEsol, and then, with r²SCAN, the best at each charge that the defect held. A relaxation stops, often at its first step in the second functional, once it is predicted to gain under 4 meV more in the first or 8 meV in the second, and that gain is counted. One that runs out of steps may have up to 50 meV left. The size correction (after Kumagai and Oba) uses a static permittivity of 15 to 20 by axis.", "The 4f electrons of Er are held in the core, so any band edge, level or trapping that they would bring is left out.", "The remaining notes are on the crystal's structure and ground state.", "The gap in r²SCAN is typically 20 to 30% too narrow, by our tests."], "caution": "Some of these results are doubtful; see the notes after them.", "values": {"host_band_gap_eV": 5.69, "stable_charges": [1, 0, -1], "transition_levels": [{"charges": "+1/0", "above_valence_band_eV": null, "below_conduction_band_eV": null}, {"charges": "0/-1", "above_valence_band_eV": 0.78, "below_conduction_band_eV": 4.9, "kind": "hole localised at the defect"}], "formation_energy_with_fermi_level_at_valence_band_top_eV": {"+1": 1.23, "0": 1.77, "-1": 2.55}, "formation_energy_with_fermi_level_in_mid_gap_eV": -0.29, "growth_for_these_energies": {"favours_the_defect": "most", "chemical_potentials_from_elements_at_0_K_eV": {"Er": -8.46, "Hf": -9.21}, "in_equilibrium_with": ["O₂ gas at 1000 K and 1 bar", "solid Er₄Hf₃O₁₂ (structure by analogy)"]}, "unpaired_electrons_outside_4f_shells": {"+1": 0, "0": 1, "-1": 0}, "capture_of_a_carrier": {"charge_before": 0, "captures": "electron", "zero_phonon_line_eV": 4.9, "relaxation_energy_eV": 1.06, "mean_phonon_energy_meV": 48, "huang_rhys_factor": 22.0, "classical_barrier_to_nonradiative_capture_eV": 3.47, "emission_peak_if_radiative_eV": 3.84, "emission_width_at_300_K_eV": 0.62}}, "structure": {"cell": {"a": 5.115, "b": 5.181, "c": 5.296, "beta": 99.48}, "sites": [["Hf", "4e", 0.2238, 0.0419, 0.2918], ["O", "4e", 0.0519, 0.7424, 0.5216], ["O", "4e", 0.4302, 0.1667, 0.6556]], "relaxed_in": "r²SCAN", "starting_structure": "a measured one from the Crystallography Open Database"}, "ground_state": {"method": "r²SCAN", "program": "our DFT code", "energy_above_hull_meV_per_atom": 0, "magnetic_order": "none"}, "notes_on_the_results": {"notes": ["Aligned by the mean electrostatic potential, HSE06's valence-band top lies 0.69 eV below r²SCAN's, and its conduction-band bottom 0.45 eV above r²SCAN's, whose gap is 4.55 eV with the supercell's settings. These values leave out spin–orbit coupling, which hardly changes the ground state's gap. Unless it is said below, a deep level stays put while those edges move, so its depth changes by that edge's shift.", "The formation energies and levels are from single points in our DFT code with r²SCAN, at the same k-point, on the structures that VASP relaxed: the perfect cell's and the defect's at charges of +1 and −1, and also as the trapped hole distorts it. The elements' energies are our DFT code's too, as the chemical potentials are. The structures, the spins, the orbitals that decide which states count, the changes in the larger supercell and the relaxation that follows a capture are VASP's. So are r²SCAN's own gap and band edges above, and the energy by which the perfect crystal traps a carrier, which therefore compares only roughly with the energies here. Our DFT code holds the 4f electrons of Er in the core too, with an f projector that was set by agreement with VASP.", "With r²SCAN, VASP also relaxed the states that are stable or nearly so in a larger supercell, of 144 atoms whose images lie 12.4 Å apart, and corrected them likewise. That changed their energies by +0.06 eV at +1, −0.01 eV at 0 with the hole trapped and −0.01 eV at −1. The results include those changes, while the structures, the relaxation that follows a capture and any other state's energy are the first cell's. Counting from the valence-band top, the first cell alone gave (+1/0) at 0.60 eV; (0/−1) at 0.79 eV.", "The level (+1/0) isn't settled, since if the localised hole comes out too deep, it comes out too near the valence band. The crossing (+1/−1) doesn't depend on that, and lies 0.66 eV above the valence-band top. At the level (0/−1) the hole is localised on a single O (one with 1 Er and 2 Hf neighbours). Its energy is taken from the orbital that it empties, in the distorted cell with that orbital filled, since r²SCAN would spread it out, and moves with the valence-band top from r²SCAN to HSE06.", "At a charge of −1, it has 7 O at 2.15 to 2.34 Å, where Hf had 7 O at 2.04 to 2.25 Å. At a charge of +1, it has 7 O at 2.15 to 2.34 Å, where Hf had 7 O at 2.04 to 2.25 Å, and one O atom has moved 1.0 Å off its site, and two O have formed a bond of 1.51 Å. At a charge of 0 the defect has the localised hole. 67% of its orbital is on one O, with 14% in all on two more O nearby. The first O's 2 bonds to Hf, of 1.99 to 2.08 Å, lengthen by 0.11 Å, and its bond to Er, of 2.15 Å, lengthens by 0.09 Å.", "At a charge of 0 the defect can capture an electron from the conduction-band bottom, which frees 4.90 eV. The atoms then move, by 2.8 amu^½ Å in mass-weighted distance, and give 1.06 eV to phonons, so the emission peaks at 3.84 eV. Of that relaxation, 0.34 eV is the correction for the cell's size, mostly for the ions' polarisation beyond it. The motion and its forces are only those within the cell. By the forces that set off that motion, the phonons' mean energy is 48 meV, and so the Huang–Rhys factor is 22. That makes the band 0.53 eV wide at half its height in the cold, and 0.62 eV at 300 K. The two states' parabolas cross 3.5 eV up, which is the classical barrier to capture without light. Any error in HSE06's gap passes into these energies. Stiff modes rule the phonons' mean energy, so the Huang–Rhys factor is a lower bound. This isn't the light of a transition within Er's own d or f shells, which wasn't calculated. In our tests in GaN, this method's emission peaks were 0.15 to 0.9 eV too low.", "By this method a hole also traps itself in the perfect crystal, by 0.40 eV, so no more than the rest of its depth binds it to the defect.", "These numbers aren't settled, and are only for information. Counted from the valence-band top, the runs put the level (+1/0) at 0.53 eV.", "O₂ is taken as no richer than at 1000 K and 1 bar, and all else is at 0 K. With the Fermi level less than 3.14 eV below the conduction-band bottom its energy is below zero, so it would form until it had pushed the Fermi level back.", "The charge 0 is stable by only 0.12 eV, which is within this method's error, so it may not be stable at all. This Er has no valence electron left to give once the defect's charge is −1, so at +1 the further holes are on the host's atoms. Only the nearest neighbours are listed, so longer bonds may be left out. HSE06 often makes so wide a gap too narrow, by a few tenths of an eV or, in the widest, by over 2 eV, so levels may lie further from one edge or both than is given, and one just inside the true gap may be missed. The edges' error also passes into the formation energies of charged states, and of those with a shallow or localised carrier.", "This defect has settled charges or levels only in r²SCAN, so no other functional confirms them."]}, "run_times": {"this_property": ["Our DFT code, r²SCAN single point, 2 runs: 15 s (12 atoms, 72 k-points) and 23 s (72 atoms, 1 k-point) on 4 vCPUs (Intel Xeon).", "Our DFT code, r²SCAN single point, 3 runs (72 atoms, 1 k-point, charged cell): 9 to 10 s each on 16 vCPUs (Intel Xeon), summing to 29 s.", "Our DFT code, HSE06 single point with band energies (12 atoms, 40 k-points, bands at 5 k-points): 63 s on 16 vCPUs (Intel Xeon).", "Our DFT code, r²SCAN single point with band energies, 2 runs (12 atoms, 126 k-points): 9 s (bands at 16 k-points) and 15 s (bands at 4 k-points) on 4 vCPUs (Intel Xeon).", "Our DFT code, r²SCAN DFPT Γ-point phonons, permittivity and Born charges with their ground state (12 atoms, 72 k-points, further k-points of its own for the field's response): 29 s on 16 vCPUs (Intel Xeon).", "pydefect, finite-size charge corrections, 40 runs: 1 to 6 s each on 4 vCPUs, summing to 93 s.", "Its runs, timed or not, include those on the perfect crystal, and any on an element, but not those behind its hull of competing phases."]}}